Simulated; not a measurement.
{"material": "amorphous B₅₂Si₄₈ oxynitride with 41% N", "family": "silicate glasses and oxynitrides", "design": {"base": "Si", "second": "B", "second_percent": 52, "third": null, "third_percent": 0, "fourth": null, "fourth_percent": 0, "nitrogen": 41}, "nominal_atomic_percent": {"B": 21.28, "N": 24.22, "O": 34.86, "Si": 19.64}, "method": "One cell of this glass, which learned potentials quenched from the melt and DFT then relaxed. One cell's values scatter about the glass's. Springs kept the hot anions from pairing. So fast a quench leaves more disorder than a real glass has, and the composition may really crystallise or unmix. VASP then calculated the cells in r²SCAN+rVV10 at one k-point, without spin. A cell counts as relaxed if no force is over 0.15 eV/Å. A learned potential proposes how the ions follow a strain or a field, and directions in which it slides are pinned. That can leave one cell's modulus a fifth too high. The moduli are Voigt's averages, an upper bound. Neighbours are counted within 1.32 times the cation's usual distance to its three nearest anions, and their means are over the cations. The mean bond length averages each kind of bond's median. The formation energy is from the elements' crystals and molecules, whose runs had their own cutoff and k-meshes, with no correction. The electrons' responses are plain r²SCAN's. The spectrum is of independent electrons on a finer mesh, with the empty bands raised by HSE06's shift. Tauc's line is fitted where α is 30,000 to 200,000 per cm, and no gap is given where it ends well below the cells' lowest transitions. The index is at 633 nm, from ε∞ in a finite field, with that spectrum's dispersion.", "check_against_measurements": {"summary": "Against measurements on dense films and bulk glasses of oxides and oxynitrides, this method's mean error, and its root-mean-square error in a change, were: density 1% low and 5% (45 cases); Young's modulus 18% low and 21% (29 cases); index 1% high and 3% (34 cases); dielectric constant κ 3% low and 37% (76 cases); Tauc gap 13% low and 23% (31 cases, and 1 with no value). Over amorphous materials of all sorts, they were 1% high and 2% for 50 bond lengths, and 1% high and 13% for 53 coordination numbers. No formation energy or thermal conductivity was compared.", "properties": {"density": {"bar": "met", "least_change_taken_as_resolved": "12%"}, "Young's modulus": {"bar": "missed, with an error in a change of 21% (23% among films), against a bar of 11% and 64% for predicting no change", "least_change_taken_as_resolved": "26%"}, "refractive index": {"bar": "missed, with an error in a change of 4.1% among films, against a bar of 3.5% and 19% for predicting no change", "least_change_taken_as_resolved": "7%"}, "dielectric constant κ": {"bar": "missed, with an error in a change of 37% (45% among films), against a bar of 15% and 90% for predicting no change", "least_change_taken_as_resolved": "57%"}, "Tauc gap": {"bar": "missed, with an error in a change of 23%, against a bar of 9% and 39% for predicting no change", "least_change_taken_as_resolved": "26%"}, "mean bond length": {"bar": "missed, with an error in a change of 2.7% among films, against a bar of 2% and 22% for predicting no change", "least_change_taken_as_resolved": "4%"}, "mean coordination number": {"bar": "missed, with an error in a change of 13% (15% among films), against a bar of 10% and 69% for predicting no change", "least_change_taken_as_resolved": "17%"}}}, "caution": "Some of these results are doubtful; see the notes after them.", "atoms_in_the_cell": {"B": 22, "N": 24, "O": 35, "Si": 19}, "density_g_per_cm3": 2.333, "youngs_modulus_gpa": 101.702, "mean_coordination": 3.341, "mean_bond_length_angstrom": 1.558, "formation_energy_ev_per_atom": -1.916, "static_dielectric_constant": 5.125, "refractive_index": 1.68, "tauc_gap_ev": 5.283, "bulk_modulus_gpa": 59.985, "shear_modulus_gpa": 41.769, "electronic_dielectric_constant": 2.769, "hse06_gap_between_levels_at_gamma_ev": 5.233, "failures": [], "structure_from_the_learned_potential": {"cubic_cell_side_angstrom": 10.559, "positions_angstrom": {"B": [[6.803, 5.015, 9.325], [1.989, 6.109, 5.802], [8.948, 4.102, 8.458], [9.612, 0.862, 9.273], [5.499, 0.064, 8.674], [4.585, 4.417, 8.429], [6.0, 10.032, 2.018], [9.097, 9.289, 4.861], [2.699, 3.34, 10.096], [1.898, 2.709, 5.363], [3.987, 7.792, 8.251], [3.974, 7.643, 5.83], [4.052, 3.848, 6.047], [6.648, 5.806, 4.447], [4.423, 1.827, 10.261], [3.698, 2.971, 3.852], [0.268, 5.176, 7.368], [6.097, 1.693, 5.745], [5.871, 8.838, 6.949], [2.549, 3.166, 7.823], [9.34, 0.038, 6.907], [1.259, 8.51, 3.487]], "N": [[3.319, 3.872, 8.848], [0.066, 1.145, 10.319], [3.194, 6.503, 5.568], [5.141, 9.705, 3.036], [2.733, 3.366, 6.403], [7.498, 5.629, 10.466], [4.78, 7.911, 7.069], [10.29, 6.042, 0.469], [7.547, 4.407, 8.218], [0.771, 5.748, 8.6], [6.291, 9.699, 8.068], [0.649, 8.403, 7.459], [9.741, 1.108, 7.812], [5.004, 4.253, 7.058], [1.523, 2.253, 8.226], [5.269, 0.824, 5.269], [9.972, 3.971, 7.402], [9.45, 0.036, 5.43], [4.882, 0.982, 9.273], [0.42, 7.919, 2.41], [7.145, 5.208, 5.462], [2.994, 2.022, 10.543], [0.585, 2.163, 5.566], [0.643, 5.943, 6.107]], "O": [[8.936, 4.271, 1.91], [8.899, 2.47, 3.985], [3.832, 7.305, 2.524], [0.086, 0.921, 2.901], [8.745, 9.499, 7.475], [5.333, 2.648, 0.37], [5.434, 5.058, 9.314], [5.818, 7.376, 0.966], [4.18, 2.6, 2.656], [6.902, 2.577, 6.234], [8.433, 0.249, 9.639], [2.126, 6.113, 0.604], [8.334, 7.519, 1.61], [2.225, 10.382, 9.297], [9.624, 9.778, 1.177], [1.493, 3.772, 0.014], [8.65, 1.737, 1.484], [6.719, 10.229, 1.06], [8.739, 9.269, 3.535], [3.416, 9.48, 1.017], [6.183, 6.456, 3.424], [9.37, 3.964, 9.778], [4.006, 8.732, 4.971], [1.037, 8.28, 4.773], [4.122, 8.583, 9.355], [1.427, 8.167, 10.152], [2.275, 9.356, 3.177], [4.457, 3.719, 4.733], [6.716, 3.17, 2.603], [9.235, 8.059, 5.472], [2.423, 2.606, 4.115], [4.907, 4.929, 1.73], [7.742, 8.205, 9.682], [6.408, 9.042, 5.687], [2.924, 6.957, 8.284]], "Si": [[1.662, 1.298, 9.654], [6.703, 4.197, 6.696], [3.671, 8.929, 2.527], [8.969, 4.983, 0.459], [5.152, 6.458, 2.125], [7.844, 9.553, 8.802], [0.168, 7.717, 6.047], [5.32, 3.351, 1.814], [2.843, 9.189, 10.132], [10.068, 1.379, 4.416], [5.259, 9.798, 4.771], [1.357, 7.381, 8.474], [9.36, 8.594, 2.218], [9.953, 0.789, 1.364], [0.91, 7.137, 1.003], [1.016, 5.24, 10.209], [7.321, 7.269, 0.363], [0.133, 2.391, 7.223], [8.303, 2.906, 2.536]]}}, "structure_relaxed_by_dft": {"cubic_cell_side_angstrom": 10.588, "positions_angstrom": {"B": [[6.824, 5.038, 9.345], [2.018, 6.121, 5.815], [8.975, 4.116, 8.48], [9.628, 0.871, 9.301], [5.499, 0.037, 8.709], [4.591, 4.45, 8.45], [6.02, 10.052, 2.036], [9.126, 9.317, 4.888], [2.724, 3.359, 10.12], [1.899, 2.714, 5.387], [4.001, 7.798, 8.261], [3.988, 7.662, 5.841], [4.049, 3.883, 6.065], [6.661, 5.828, 4.482], [4.44, 1.826, 10.282], [3.707, 2.98, 3.865], [0.283, 5.194, 7.388], [6.099, 1.701, 5.754], [5.885, 8.859, 6.963], [2.561, 3.176, 7.847], [9.362, 0.052, 6.933], [1.266, 8.527, 3.496]], "N": [[3.337, 3.887, 8.869], [0.059, 1.153, 10.35], [3.218, 6.522, 5.553], [5.157, 9.724, 3.055], [2.725, 3.394, 6.424], [7.531, 5.657, 10.479], [4.796, 7.924, 7.081], [10.323, 6.045, 0.485], [7.568, 4.412, 8.239], [0.758, 5.765, 8.63], [6.305, 9.716, 8.088], [0.647, 8.422, 7.484], [9.755, 1.128, 7.838], [5.006, 4.284, 7.074], [1.535, 2.254, 8.241], [5.268, 0.828, 5.283], [10.009, 3.99, 7.426], [9.47, 0.042, 5.452], [4.919, 0.987, 9.301], [0.43, 7.926, 2.42], [7.18, 5.22, 5.484], [3.012, 2.034, 10.551], [0.584, 2.167, 5.584], [0.669, 5.966, 6.13]], "O": [[8.947, 4.27, 1.907], [8.919, 2.472, 3.993], [3.841, 7.32, 2.535], [0.076, 0.917, 2.92], [8.779, 9.535, 7.508], [5.337, 2.673, 0.365], [5.452, 5.105, 9.329], [5.85, 7.398, 0.991], [4.192, 2.624, 2.663], [6.896, 2.595, 6.247], [8.452, 0.248, 9.667], [2.134, 6.118, 0.596], [8.369, 7.546, 1.605], [2.221, 10.415, 9.353], [9.667, 9.8, 1.191], [1.499, 3.775, 10.583], [8.667, 1.727, 1.492], [6.746, 10.233, 1.078], [8.777, 9.281, 3.555], [3.44, 9.484, 1.018], [6.181, 6.487, 3.467], [9.4, 3.988, 9.803], [4.009, 8.772, 4.996], [1.041, 8.314, 4.788], [4.124, 8.604, 9.363], [1.438, 8.181, 10.177], [2.281, 9.371, 3.171], [4.46, 3.738, 4.747], [6.731, 3.157, 2.607], [9.27, 8.087, 5.502], [2.433, 2.598, 4.138], [4.951, 4.951, 1.746], [7.758, 8.23, 9.705], [6.426, 9.072, 5.696], [2.927, 6.974, 8.296]], "Si": [[1.665, 1.313, 9.689], [6.707, 4.216, 6.716], [3.687, 8.95, 2.54], [8.993, 5.0, 0.461], [5.172, 6.482, 2.149], [7.856, 9.585, 8.825], [0.184, 7.737, 6.06], [5.338, 3.365, 1.816], [2.857, 9.212, 10.161], [10.093, 1.383, 4.434], [5.265, 9.83, 4.787], [1.359, 7.392, 8.495], [9.4, 8.609, 2.233], [9.979, 0.788, 1.372], [0.918, 7.146, 1.004], [1.007, 5.243, 10.236], [7.346, 7.292, 0.364], [0.134, 2.402, 7.247], [8.32, 2.904, 2.54]]}}, "notes_on_the_results": {"known_limit": "Over the 6 cells of amorphous B₅₂Si₄₈ oxynitride with 41% N, 17 of the 126 B atoms have only two neighbours. The learned potential's fast quench often leaves such atoms, so boron's coordination here, and the properties that depend on it, needn't be a real glass's."}, "run_times": ["melt and quench on the learned potential PET-MAD-S 1.6 (with VASP's single points, to correct its pressure), 6 runs (98 to 100 atoms): 7,030 to 7,674 s each on 4 vCPUs (AMD EPYC).", "r²SCAN+rVV10 relaxation in VASP, 6 runs (98 to 100 atoms): 192 to 455 s each on 16 vCPUs (AMD EPYC, Intel Xeon).", "r²SCAN response to a field in VASP, 4 runs (98 to 100 atoms): 442 to 980 s each on 16 vCPUs (AMD EPYC, Intel Xeon).", "r²SCAN+rVV10 force constants in VASP, 4 runs (98 to 100 atoms): 464 to 616 s each on 16 vCPUs (AMD EPYC).", "r²SCAN+rVV10 elastic constants in VASP, 6 runs (98 to 100 atoms): 476 to 1,216 s each on 16 vCPUs (AMD EPYC, Intel Xeon).", "HSE06 levels in VASP, 4 runs (98 to 100 atoms): 79 to 143 s each on 16 vCPUs (AMD EPYC, Intel Xeon).", "r²SCAN optical spectrum in VASP, 4 runs (98 to 100 atoms): 254 to 568 s each on 16 vCPUs (AMD EPYC, Intel Xeon)."]}